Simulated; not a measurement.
{"formula": "SrCo2GeN", "space_group": "Cmcm", "property": "altermagnetism and spin splitting", "method": {"name": "r²SCAN", "program": "dft", "known_error": "Its classing of a given order agreed with a second analysis for all 137 antiferromagnets in our tests, so it is as sure as the calculated order and structure."}, "notes": ["In the calculated order, spins are opposed in all of the Co–Co pairs at 2.65 Å and in none at 2.92 Å. The real crystal's pattern can be another.", "The remaining notes are on the crystal's structure and ground state.", "r²SCAN can give a metal moments that are too large, or that the real one lacks, and can choose the wrong order.", "r²SCAN puts the magnetic metals Cr, Fe and Co too low in energy beside many of their compounds, so this crystal's energy above the hull may be too high."], "structure": {"cell": {"a": 3.903, "b": 10.912, "c": 6.89}, "sites": [["Sr", "4c", 0, 0.449, 0.25], ["Co", "8f", 0, 0.1574, 0.0575], ["Ge", "4c", 0, 0.7279, 0.25], ["N", "4a", 0, 0, 0]], "relaxed_in": "r²SCAN", "starting_structure": "a calculated one from the Alexandria database"}, "values": {"is_altermagnet": false, "largest_spin_moment_within_a_sphere_μB": 1.26}, "ground_state": {"method": "r²SCAN", "program": "dft", "energy_above_hull_meV_per_atom": 38, "magnetic_order": "antiferromagnetic"}, "notes_on_the_results": {"notes": ["It isn't an altermagnet, since a translation takes one spin's atoms to the other's, which makes the two spins' bands the same at every k-point. None of the orders that were searched is one."]}}